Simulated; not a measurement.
{"formula": "Sr2AuIn7", "space_group": "P-4m2", "property": "Bader charges", "method": {"name": "r²SCAN, with Bader's analysis of the density", "program": "our DFT code", "known_error": "In our tests on over 100 crystals, our DFT code's and VASP's mean charges of an element differed by 0.01 e in the median, and by about 0.3 e at most, in perchlorates, where our DFT code's match a calculation with all the electrons."}, "notes": ["Sites are numbered by element in the order of the structure's list, and are given only where an element's atoms differ by 0.05 e or more.", "A Bader charge is not an oxidation state: in a salt it's usually smaller, and in an alloy it also counts how the atoms share the space.", "Our own script averages the atoms' charges, and gives any maximum of the density on a bond between two like atoms of a non-metal or metalloid to those atoms.", "Electrons between the atoms, as in an electride, count as an atom's unless the density has a maximum there.", "The values leave out spin–orbit coupling."], "caution": "The crystal's structure or ground state is in some doubt; see the notes after the results.", "values": {"mean_charges_e": {"Sr": 1.42, "Au": -1.04, "In": -0.26}, "charges_of_unlike_sites_e": {"In1": -0.08, "In2": -0.17, "In3": -0.18, "In4": -0.5, "In5": -0.19}, "mean_basin_volumes_Å3": {"Sr": 22.1, "Au": 30.5, "In": 29.0}}, "structure": {"cell": {"a": 4.759, "c": 12.259}, "sites": [["Sr", "2g", 0, 0.5, 0.2358], ["Au", "1a", 0, 0, 0], ["In", "1b", 0.5, 0.5, 0], ["In", "1c", 0.5, 0.5, 0.5], ["In", "1d", 0, 0, 0.5], ["In", "2g", 0, 0.5, 0.6427], ["In", "2g", 0, 0.5, 0.871]], "relaxed_in": "r²SCAN", "starting_structure": "a calculated one from the Alexandria database"}, "ground_state": {"method": "r²SCAN", "program": "our DFT code", "energy_above_hull_meV_per_atom": 42, "magnetic_order": "none"}, "notes_on_the_results": {"notes": ["The remaining notes are on the crystal's structure and ground state.", "The crystal lies 42 meV per atom above another structure of this formula, one built by analogy with a form of Ca₂AuGa₇, in space group P4mm."]}, "run_times": {"this_property": ["Our DFT code, r²SCAN single point with Bader charges (10 atoms, 324 k-points): 49 s on 4 vCPUs (Intel Xeon)."]}}